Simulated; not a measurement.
{"formula": "HfZrGeC", "space_group": "P-6m2", "property": "optical response and colour of a metal", "method": {"name": "r²SCAN", "program": "dft", "known_error": "In our tests on 21 metals, its reflectance near 633 nm missed the measured one by 4 percentage points in the median, but by 19 to 28 in copper, TiN and AuAl₂, and in an earlier test by 38 in VN."}, "notes": ["The spectrum is that of independent particles, without local fields or spin–orbit coupling. The free electrons' damping isn't calculated, but taken as 0.1 eV. The transitions between bands are smeared by 0.1 eV, and their lifetimes, which would smooth peaks and dips, are left out.", "A reflectance is a flat surface's at normal incidence, and the colour is that of its mirror reflection in daylight. They and ε are means over polarisations. The film is free-standing and has that mean ε, and the sunlight is AM1.5G. The sphere is far smaller than the wavelength, and a value for a range is a mean over photon energy.", "The lowest plasmon is taken as the first energy at which ε₁ rises through zero with an ε₂ under 2, or under 5 if that zero is sharp. The strongest peak of energy loss can lie far higher. Over 8 eV ε₁ often grazes zero, so the plasmon can be many eV wide, and another zero could have counted. Its energy hasn't been tested against measurement."], "values": {"unscreened_plasma_energy_of_free_electrons_eV": 4.49, "least_unscreened_plasma_energy_over_polarisations_eV": 3.13, "polarisation_of_plasmon_and_onset": "across c", "lowest_plasmon_eV": 19.18, "interband_onset_eV": null, "reflectance_percent": {"450 nm": 52, "550 nm": 51, "633 nm": 51, "650 nm": 51}, "permittivity_at_633_nm": {"ε1": 3.6, "ε2": 21}, "interband_ε2": {"0.5 eV": 41, "0.75 eV": 23, "1 eV": 19, "1.25 eV": 18, "1.5 eV": 18, "2 eV": 20, "3 eV": 13, "5 eV": 8.8}, "colour_CIELAB": {"L*": 77, "a*": 0, "b*": 0, "C*": 0}, "sunlight_absorbed_by_an_opaque_piece_percent": 45, "daylight_through_a_10_nm_film_percent": 23, "width_of_hyperbolic_range_eV": 0.0, "absorption_of_a_small_sphere_in_water_um2_per_um3": {"400 to 700 nm": 14, "700 to 1350 nm": 6.6}, "mean_interband_ε2_from_800_to_2500_nm": 22}, "structure": {"cell": {"a": 3.318, "c": 13.588}, "sites": [["Hf", "2g", 0, 0, 0.3449], ["Zr", "2h", "1/3", "2/3", 0.159], ["Ge", "1a", 0, 0, 0], ["Ge", "1d", "1/3", "2/3", 0.5], ["C", "2i", "2/3", "1/3", 0.2554]], "relaxed_in": "r²SCAN", "starting_structure": "a calculated one from the Open Quantum Materials Database"}, "ground_state": {"method": "r²SCAN", "program": "dft", "energy_above_hull_meV_per_atom": 84, "magnetic_order": "none"}, "notes_on_the_results": {"notes": ["The free electrons' plasma energy is 4.49 eV (5.0 across c and 3.1 along c). The plasmon is given for light polarised across c, where the crystal conducts best. That polarisation's ε₁ first rises through zero at 1.26 eV, but with an ε₂ of 23 that is too damped to count as a plasmon. The lowest zero that is sharp, or has little loss, is the plasmon at 19.18 eV.", "Up to 8 eV, the mean ε₂ of the transitions between bands has a local peak of 9.6 at 6.1 eV. For light polarised across c, the ε₂ of the transitions between bands is already over 1 at 0.3 eV, the lowest energy that is looked at, so no onset is given. A clear window, in which it stays under 1 just above the plasmon, is looked for only where the plasmon lies under 5 eV.", "At 633 nm, by axis, ε is 0.70 + 24i across c and 9.3 + 13i along c. Depending on the polarisation, it reflects 56% across c and 41% along c, a contrast of 15 points.", "The absorption of a small sphere of it in water has no strong, clear peak between 0.5 and 5 eV, but rises to 51 μm² per μm³ by 5 eV. The sphere's plasmon needs ε₁ near −3.5 and a small ε₂.", "From 2.04 eV to 5.81 eV, ε₁ is negative for one polarisation and positive for another, and that is the widest of several such stretches. But to count as hyperbolic it has to be larger in size than ε₂ in both, and no such range is 0.05 eV wide. Within that stretch it comes nearest at 2.80 eV, where ε is −4.3 + 15i across c and 5.9 + 14i along c."]}, "run_times": {"this_property": ["r²SCAN single point with independent-particle optics (8 atoms, 676 k-points, 117 bands, k·p interpolation between the k-points): 85 s on 4 vCPUs (AMD EPYC)."]}}